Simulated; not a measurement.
{"formula": "BaCeTi2O5", "space_group": "P4/mmm", "property": "plasma frequency and Fermi velocity", "method": {"name": "r²SCAN+U (U = 1 eV on Ce and 1.4 eV on Ti)", "program": "The DFT code and BoltzTraP2 26.3.1", "known_error": "In our tests on 28 metals, its plasma frequencies missed the measured ones by 13% in the median and were mostly too high, most of all in the magnets Fe and FeSn, at 1.7 and 2.6 times the measured."}, "notes": ["BoltzTraP2 interpolated the bands from 98 irreducible k-points. The sums over the Fermi surface are at 300 K, without spin–orbit coupling. The plasma frequency is Drude's, unscreened. All electrons are taken to have one mean free path λ, which isn't calculated. Correlations that make electrons heavier are left out.", "These figures depend on the U, and this method can leave a real Mott insulator metallic.", "These are the figures of the magnetic order that is given, and can change much with that order.", "Where Ce's 4f states lie at the Fermi level, their correlation can make the real velocity and plasma frequency far lower.", "The remaining notes are on the crystal's structure and ground state.", "r²SCAN+U can choose the wrong magnetic order, or give one to a crystal that really has none."], "caution": "The crystal's structure or ground state is in some doubt; see the notes after the results.", "values": {"plasma_frequency_eV": 2.25, "rms_fermi_velocity_1e5_m_per_s": 3.04, "resistivity_times_mean_free_path_1e-16_ohm_m2": 31.0, "lowest_plasma_frequency_eV": 1.14, "highest_plasma_frequency_eV": 2.63, "resistivity_times_mean_free_path_along_best_axis_1e-16_ohm_m2": 23.3, "resistivity_times_mean_free_path_along_worst_axis_1e-16_ohm_m2": 88.8}, "structure": {"cell": {"a": 3.977, "c": 7.651}, "sites": [["Ba", "1a", 0, 0, 0], ["Ce", "1b", 0, 0, 0.5], ["Ti", "2h", 0.5, 0.5, 0.2668], ["O", "1c", 0.5, 0.5, 0], ["O", "4i", 0, 0.5, 0.2816]], "relaxed_in": "r²SCAN+U (U = 1 eV on Ce and 1.4 eV on Ti)", "starting_structure": "a calculated one, made by putting other elements into a structure from the Materials Project or the Crystallography Open Database and relaxing it with the learned potential PET-OMat"}, "ground_state": {"method": "r²SCAN+U", "program": "dft", "energy_above_hull_meV_per_atom": 31, "magnetic_order": "antiferromagnetic"}, "notes_on_the_results": {"notes": ["The plasma frequency is 2.63 eV in the ab plane and 1.14 along c, with a root mean square of 2.25. On their own k-mesh, these sums have 0.28 states per eV and atom at the Fermi level.", "The resistivity times λ is 23.3 × 10⁻¹⁶ Ω m² in the ab plane and 88.8 along c, with a harmonic mean of 31.0.", "The remaining notes are on the crystal's structure and ground state.", "The lowest calculated mixture of competing phases rests on the fitted energy of Ti, with which that metal's compounds are usually off by 0.1 eV for each of its atoms, and seldom by over 0.3. Alloys and other metal-rich compounds of Ti are left out in r²SCAN+U, and one of them might lower the mixture.", "In its magnetic order, a distortion shifts atoms by up to 0.03 Å, which is averaged out in the structure that is given.", "The crystal comes out as a metal with its U, which suits insulators: a U favours moments, and an order of charges or orbitals that would open a gap can be missed."]}, "run_times": {"this_property": ["r²SCAN+U single point with band energies, 3 runs (18 atoms, 392 k-points, spin-polarised): from 92 s (bands at 44 k-points) to 3.4 min (bands at 320 k-points) on 16 vCPUs (Intel Xeon), summing to 7.0 min.", "BoltzTraP2, band interpolation and Boltzmann transport, 2 runs (18 atoms): 3 s (20 bands, 98 irreducible k-points) and 4 s (22 bands, 44 irreducible k-points) on 4 vCPUs (AMD EPYC).", "Together these used 1.9 vCPU-hours."]}}